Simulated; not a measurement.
{"formula": "AgVF6", "space_group": "P4_2/mcm", "property": "large polarons", "method": {"name": "r²SCAN, by Fröhlich's model and Feynman's solution of it, from the band masses, the Born charges and the vibrations at Γ", "program": "dft", "known_error": "In our tests on six simple semiconductors and halides, the electrons' coupling lay within 20% of the value that follows from measurements in five (listed by Devreese, arXiv:cond-mat/0004497) and was half of it in CuCl (whose measured phonon we took from memory), and holes, edges of d or f bands and compounds of Pb, Bi or Po weren't tested."}, "notes": ["Masses are in electron masses, at the polar phonons' energy from each band edge, and α is the Fröhlich coupling. The model leaves out short-range forces, which can trap a carrier whatever its α.", "Here k is in the reciprocal vectors of the cell that is given.", "The remaining notes are on the crystal's structure and ground state.", "r²SCAN puts Cu's and Ag's filled d levels too high, so such a compound's gap is typically 1 to 2 eV too narrow, and can close."], "caution": "Some of these results are doubtful; see the notes after them.", "structure": {"cell": {"a": 4.79, "c": 9.139}, "sites": [["Ag", "2b", 0, 0, 0.25], ["V", "2c", 0.5, 0.5, 0], ["F", "4i", 0.236, 0.236, 0], ["F", "8o", 0.3128, 0.3128, 0.3624]], "relaxed_in": "r²SCAN", "starting_structure": "a guess, made by putting other elements into another crystal's structure, and relaxing or resizing it with learned potentials"}, "values": {"electron_frohlich_coupling": null, "electron_polaron_binding_meV": null, "electron_polaron_mass_m_e": null, "hole_frohlich_coupling": null, "hole_polaron_binding_meV": null, "hole_polaron_mass_m_e": null, "mean_longitudinal_polar_phonon_meV": null}, "ground_state": {"method": "r²SCAN", "program": "dft", "energy_above_hull_meV_per_atom": 7, "magnetic_order": "none"}, "notes_on_the_results": {"notes": ["A vibration at Γ is imaginary, at 32i cm⁻¹, so the crystal would distort. That vibration's kinetic energy is 100% F.", "ε∞ is 4.02. What follows is for the undistorted crystal, and leaves out any vibration that stays imaginary with the long wave's own field. By the others, 1/ε∞ − 1/ε₀, as a mean over directions, is 0.196. The longitudinal polar modes that screen most lie between 4 and 90 meV. One mean stands for them only roughly. Of all this, only ε∞ counts as a value.", "Electrons, at M: the conductivity mass is 9.7, and α uses ⟨√m⟩² = 8.1. Summed over the polar modes, α is 18.20, and with a mean phonon of 19 meV the length √(ħ/2mω) is 5.0 Å. The polaron is bound by 717 meV, and its mass is 23000. The polaron's binding and mass are unsure, since so strongly coupled a carrier may well trap itself and hop, which a large polaron's model doesn't describe. None of these numbers for the electrons counts as a value, since the crystal would distort, and since in r²SCAN another valley at X, or a flat stretch of the band, lies within 0.05 eV of their edge, and the model leaves that out.", "Holes, at M: the conductivity mass is 1.9, and α uses ⟨√m⟩² = 1.9. Summed over the polar modes, α is 8.76, and with a mean phonon of 19 meV the length √(ħ/2mω) is 10.1 Å. The polaron is bound by 211 meV, and its mass is 130. The polaron's binding and mass are unsure, since so strongly coupled a carrier may well trap itself and hop, which a large polaron's model doesn't describe. Another valley at a point near k = (0.31, 0.31, 0.5), 0.05 eV further from the gap, is left out. None of these numbers for the holes counts as a value, since the crystal would distort.", "With so narrow a calculated gap, ε∞ and a light band's mass can be far off, and the polarons' values with them.", "The remaining notes are on the crystal's structure and ground state.", "The crystal lies 7 meV per atom above another structure of this formula, one from Alexandria in space group R-3."]}, "run_times": {"this_property": ["r²SCAN DFPT Γ-point phonons, permittivity and Born charges with their ground state (16 atoms, 100 k-points, further k-points of its own for the field's response): 50 s on 16 vCPUs (Intel Xeon).", "r²SCAN single point with band energies, 7 runs (16 atoms, 75 k-points): from 10 s (bands at 3 k-points) to 18 s (bands at 49 k-points) on 4 vCPUs (Intel Xeon), summing to 84 s.", "Together these used 19 vCPU-minutes."]}}